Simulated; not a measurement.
{"formula": "Y3Al5O12", "space_group": "Ia-3d", "property": "a dopant's or impurity's charge states, levels and formation energy", "of": {"defect": "As on Y's site"}, "series": ["Guests on Y's site in Y3Al5O12 (Ia-3d)", "As on Y's site in different crystals"], "results": {"r²SCAN": {"method": {"name": "r²SCAN supercell at one k-point, searched from several starting structures in PBEsol, corrected for its size, and set against HSE06's band edges, with the energies of the states that are stable or nearly so from a larger supercell of 160 atoms", "program": "VASP 6.6.1 for the supercells and the alignment of the band edges, and our DFT code for the host's permittivities, gap in HSE06 and competing phases, with our own scripts for the search, the relaxations and the size correction", "known_error": "As it's run here, against 16 measured levels of s and p elements on a site (12 in Si or Ge), this method was 0.09 eV off on average, or 7% of the gap (34% at worst), where guessing mid-gap is 31% off. That passed our mark. It gave no value for 2 more. The tests of the method as it's run here weren't blind: the calculation, and our rules for which values count, were refined after results on those cases had been seen, though nothing was fitted to them. Formation energies were checked only for 8 interstitial 3d metals in Si, and were 0.43 eV (16%) from measured ones on average, and mostly too low.", "formation_energies": "They are VASP's, all raised by 0.01 eV, which is our DFT code's difference from it on single points at a charge of 0, each with its own elements. That is because VASP's PAW files here are lighter."}, "values": {"host_band_gap_in_HSE06_eV": 6.25, "stable_charges": [2, 1, 0, -2], "transition_levels": [{"charges": "+2/+1", "above_valence_band_eV": 1.5, "below_conduction_band_eV": 4.76}, {"charges": "+1/0", "above_valence_band_eV": 1.66, "below_conduction_band_eV": 4.59}, {"charges": "0/-2", "above_valence_band_eV": 4.92, "below_conduction_band_eV": 1.33}], "formation_energy_with_fermi_level_at_valence_band_top_eV": {"+2": -1.15, "+1": 0.34, "0": 2.0, "-1": 7.07, "-2": 11.84}, "formation_energy_with_fermi_level_in_mid_gap_eV": 2.0, "growth_for_these_energies": {"favours_the_defect": "most", "chemical_potentials_from_elements_at_0_K_eV": {"As": 0.0, "Y": -6.7}, "in_equilibrium_with": ["elemental As", "solid YAsO₄ from the Materials Project", "solid Al₂O₃ from the Materials Project"]}, "unpaired_electrons": {"+2": 0, "+1": 1, "0": 0, "-2": 0}, "capture_of_a_carrier": {"charge_before": 1, "captures": "electron", "zero_phonon_line_eV": 4.59, "relaxation_energy_eV": 1.22, "mean_phonon_energy_meV": 72, "huang_rhys_factor": 17.0, "classical_barrier_to_nonradiative_capture_eV": 2.34, "emission_peak_if_radiative_eV": 3.38, "emission_width_at_300_K_eV": 0.74}}, "bader_charges": {"method": "Bader's partition of r²SCAN's density in our DFT code, on VASP's structures and spins, in units of e. They are usually much smaller than formal charges.", "by_the_cell's_charge": {"+2": {"guest": 2.6, "atom_that_it_replaces": 2.25, "nearest_neighbours": [{"element": "O", "count": 6, "mean_charge": -1.44, "in_the_perfect_crystal": -1.64}]}, "+1": {"guest": 2.07, "atom_that_it_replaces": 2.25, "nearest_neighbours": [{"element": "O", "count": 4, "mean_charge": -1.48, "in_the_perfect_crystal": -1.64}]}, "0": {"guest": 1.74, "atom_that_it_replaces": 2.25, "nearest_neighbours": [{"element": "O", "count": 5, "mean_charge": -1.55, "in_the_perfect_crystal": -1.64}]}, "−2": {"guest": 0.68, "atom_that_it_replaces": 2.25, "nearest_neighbours": [{"element": "O", "count": 4, "mean_charge": -1.58, "in_the_perfect_crystal": -1.64}]}}}, "second_code": {"method": "Our DFT code repeated the stable states in r²SCAN as single points on VASP's structures and spins, with its own PAW files and its own energies of the elements. It then searched each for a lower electronic state, with the spin free and the atoms held. The structures, the band edges, any change in a larger supercell and any hydrogen-like estimate are taken from the first calculation, so those aren't checked.", "levels_above_valence_band": {"(+2/+1)": {"VASP_eV": 1.5, "dft_eV": 1.54, "difference_as_percent_of_the_gap": 0.7}, "(+1/0)": {"VASP_eV": 1.66, "dft_eV": 1.69, "difference_as_percent_of_the_gap": 0.4}, "(0/−2)": {"VASP_eV": 4.92, "dft_eV": 4.91, "difference_as_percent_of_the_gap": -0.1}}, "formation_energy_from_the_elements_in_mid_gap": {"VASP_eV": 8.7, "dft_eV": 8.7, "difference_as_percent": 0.1}, "search_by_charge": {"+2": "It found no state more than 0.05 eV lower.", "+1": "It found no state more than 0.05 eV lower.", "0": "It found no state more than 0.05 eV lower.", "−2": "It found no state more than 0.05 eV lower."}}, "g0w0": {"method": "Our DFT code ran G₀W₀ from r²SCAN, without spin–orbit coupling, on the host's own cell, with a k-mesh of 2×2×2, and on the defect's closed shells, with the supercell's 80 sites and one k-point. A closed shell's quasiparticle gives the level with the atoms held, and our own code corrects that for the cell's size, taking its charge as a point. VASP's energy of the relaxation that follows is added where an electron leaves, and subtracted where one arrives. A level that takes several electrons at once is the mean of its steps. These levels weren't converged in the cell's size or checked against measurements, and a d or f level can depend strongly on the functional from which G₀W₀ starts.", "host's_gap_eV": 7.38, "levels": {"(+2/+1)": {"r²SCAN's_level_as_percent_of_HSE06's_gap": 24, "G₀W₀'s_level_above_its_valence_band_eV": 2.02, "as_percent_of_its_gap": 27, "steps": [{"from_charge": 2, "to_charge": 1, "G₀W₀'s_level_with_the_atoms_held_eV": 3.87, "r²SCAN's_relaxation_energy_eV": 1.87, "change_in_a_larger_supercell_eV": 0.03}]}, "(+1/0)": {"r²SCAN's_level_as_percent_of_HSE06's_gap": 27, "G₀W₀'s_level_above_its_valence_band_eV": 1.91, "as_percent_of_its_gap": 26, "steps": [{"from_charge": 0, "to_charge": 1, "G₀W₀'s_level_with_the_atoms_held_eV": 1.03, "r²SCAN's_relaxation_energy_eV": 0.87, "change_in_a_larger_supercell_eV": 0.01}]}}}}, "HSE06": {"method": {"name": "HSE06 supercell at one k-point, with the atoms relaxed from where r²SCAN left them after a search in PBEsol, and also from where the other hybrid did, and corrected for its size, with r²SCAN's changes of energy in a larger supercell of 160 atoms", "program": "Our DFT code, after the semilocal runs in VASP 6.6.1, with our own scripts for the search, the relaxations and the size correction", "known_error": "As it's run here, against 18 measured levels of s and p elements on a site (13 in Si or Ge), this method was 0.08 eV off on average, or 9% of the gap (36% at worst), and mostly too high, where guessing mid-gap is 32% off. That passed our mark. The tests of the method as it's run here weren't blind: the calculation, and our rules for which values count, were refined after results on those cases had been seen, though nothing was fitted to them."}, "values": {"host_band_gap_eV": 6.28, "stable_charges": [2, 0, -2], "further_charges_may_be_stable": true, "transition_levels": [{"charges": "+2/0", "above_valence_band_eV": 1.6, "below_conduction_band_eV": 4.68}, {"charges": "0/-2", "above_valence_band_eV": 4.91, "below_conduction_band_eV": 1.38}]}}, "DD-RSH-CAM": {"method": {"name": "DD-RSH-CAM supercell at one k-point, with the atoms relaxed from where r²SCAN left them after a search in PBEsol, and also from where the other hybrid did, and corrected for its size, with r²SCAN's changes of energy in a larger supercell of 160 atoms", "program": "Our DFT code, after the semilocal runs in VASP 6.6.1, with our own scripts for the search, the relaxations and the size correction", "known_error": "As it's run here, against 16 measured levels of s and p elements on a site (13 in Si or Ge), this method was 0.10 eV off on average, or 10% of the gap (42% at worst), and mostly too high, where guessing mid-gap is 31% off. That passed our mark. It gave no value for 2 more. The tests of the method as it's run here weren't blind: the calculation, and our rules for which values count, were refined after results on those cases had been seen, though nothing was fitted to them."}, "values": {"host_band_gap_eV": 8.08, "stable_charges": [2, 0, -2], "further_charges_may_be_stable": true, "transition_levels": [{"charges": "+2/0", "above_valence_band_eV": 2.82, "below_conduction_band_eV": 5.26}, {"charges": "0/-2", "above_valence_band_eV": 6.14, "below_conduction_band_eV": 1.94}]}}}, "agreement": "The functionals r²SCAN, HSE06 and DD-RSH-CAM agree that this defect can turn positive (a donor level) or negative (an acceptor level), but not on its charges: in r²SCAN it is stable at a charge of +2, +1, 0 and −2; in HSE06 and DD-RSH-CAM at +2, 0 and −2. A level counts here however deep it is, and needn't dope the crystal. Further charges may be stable in HSE06 and DD-RSH-CAM. Of the levels that can be compared, (+2/0) differs most: HSE06 and DD-RSH-CAM put it 25% and 35% of the way up their gaps, and differ by 10% of the gap. These results aren't independent: the hybrids start from r²SCAN's structures and spins, or from each other's, and try no other charge, and r²SCAN takes HSE06's band edges.", "formation_energy_from_the_elements_in_mid_gap": {"about": "The guest comes from its element at 0 K, and any atom that it replaces returns to its own, so no compound limits their chemical potentials. The Fermi level is in the middle of HSE06's gap, and each method has its own lowest charge there. The elements have r²SCAN's structures and magnetic orders in each method, but for weak moments and moves worth under 0.05 eV, and any change that r²SCAN found in a larger supercell is added in each. Unless it's noted otherwise, the r²SCAN and rev-vdW-DF2 values are VASP's, shifted by our DFT code's difference from it on single points in r²SCAN. The HSE06 value comes from the same code and supercells as its levels, with no dispersion forces. The rev-vdW-DF2 value comes from single points in VASP on r²SCAN's structures and spins, at each charge within 0.5 eV of the lowest in r²SCAN. HSE06's and rev-vdW-DF2's formation energies haven't been checked against measurements. HSE06's value rests on elemental Y, and a hybrid is poorly suited to a metal with partly filled d bands.", "r²SCAN": {"program": "VASP, shifted towards our DFT code", "charge": 0, "energy_eV": 8.7}, "HSE06": {"program": "our DFT code", "charge": 0, "energy_eV": 8.55, "by_charge_with_fermi_level_at_valence_band_top_eV": {"+2": 5.34, "0": 8.55, "−2": 18.36}}, "rev-vdW-DF2": {"program": "VASP, shifted towards our DFT code", "charge": 0, "energy_eV": 7.86}, "agreement": {"on_the_sign": "they agree", "spread_eV": 0.84, "spread_as_percent_of_the_mean_size": 10}}, "explaining_quantities": {"about": "These are for the first supercell, and the charges that came out stable, except those whose energy is only an estimate. Each functional relaxes from the last one's structure, and stops once it's predicted to gain under 8 meV more (16 in r²SCAN, after its first step), so distances may be a few hundredths of an Å off its own minimum, or still the last one's. One k-point can split bonds that should be equal, by as much as 6% for a soft centre in a narrow gap, and so a splitting of that size doesn't show a real distortion. A guest's move off its site may be false too. Orbitals are Kohn–Sham ones at the supercell's one k-point, which misses the band edges, and count from that functional's own valence-band top with no correction for the cell's charge, so they aren't transition levels. The nearest atoms needn't all be bonded.", "host_band_edges_on_r²SCAN's_structure_with_the_mean_potentials_aligned": {"r²SCAN": {"valence_band_top_eV": 0.0, "conduction_band_bottom_eV": 5.12}, "HSE06": {"valence_band_top_eV": -0.83, "conduction_band_bottom_eV": 5.42}}, "host_static_permittivity_in_r²SCAN_principal_values": [11.2, 11.2, 11.2], "r²SCAN": {"moments_and_shares": "within VASP's atomic spheres", "nearest_atoms_of_the_replaced_atom_Å": {"O": [2.31, 2.31, 2.31, 2.31, 2.44, 2.44, 2.44, 2.44]}, "by_charge": {"+2": {"nearest_atoms_Å": {"O": [1.88, 1.89, 1.92, 1.94, 2.0, 2.06], "Al": [2.93, 2.94]}, "guest_off_its_site_Å": 0.62, "largest_move_of_a_host_atom_Å": 0.51, "the_cell's_moment_μB": 0, "highest_filled_orbital": {"eV": 0.18, "percent_on_the_guest": 0}, "lowest_empty_orbital": {"eV": 2.15, "percent_on_the_guest": 33}}, "+1": {"nearest_atoms_Å": {"O": [1.89, 1.9, 2.05, 2.06, 2.33, 2.37], "Al": [2.99, 3.0]}, "guest_off_its_site_Å": 0.57, "largest_move_of_a_host_atom_Å": 0.23, "the_cell's_moment_μB": 1, "moment_on_the_guest_μB": 0.23, "highest_filled_orbital": {"eV": 0.62, "percent_on_the_guest": 26}, "lowest_empty_orbital": {"eV": 1.45, "percent_on_the_guest": 29}}, "0": {"nearest_atoms_Å": {"O": [2.01, 2.05, 2.1, 2.28, 2.37, 2.51, 2.93], "Al": [2.94]}, "guest_off_its_site_Å": 0.45, "largest_move_of_a_host_atom_Å": 0.14, "the_cell's_moment_μB": 0, "highest_filled_orbital": {"eV": 0.72, "percent_on_the_guest": 21}, "lowest_empty_orbital": {"eV": 5.36, "percent_on_the_guest": 7}}, "-2": {"nearest_atoms_Å": {"O": [2.11, 2.12, 2.18, 2.2], "Y": [2.84, 2.85], "Al": [2.94, 2.95]}, "guest_off_its_site_Å": 0.92, "largest_move_of_a_host_atom_Å": 0.19, "the_cell's_moment_μB": 0, "highest_filled_orbital": {"eV": 3.05, "percent_on_the_guest": 46}, "lowest_empty_orbital": {"eV": 5.44, "percent_on_the_guest": 0}}}}, "HSE06": {"moments_and_shares": "Hirshfeld's and Voronoi's, in our DFT code", "nearest_atoms_of_the_replaced_atom_Å": {"O": [2.3, 2.3, 2.31, 2.31, 2.44, 2.44, 2.44, 2.44]}, "by_charge": {"+2": {"nearest_atoms_Å": {"O": [1.87, 1.87, 1.9, 1.91, 1.97, 2.01], "Al": [2.93, 2.94]}, "guest_off_its_site_Å": 0.64, "largest_move_of_a_host_atom_Å": 0.55, "the_cell's_moment_μB": 0, "highest_filled_orbital": {"eV": 0.16, "percent_on_the_guest": 0}, "lowest_empty_orbital": {"eV": 3.86, "percent_on_the_guest": 30}}, "0": {"nearest_atoms_Å": {"O": [1.91, 1.95, 2.02, 2.37, 2.42, 2.63, 3.02], "Al": [2.93]}, "guest_off_its_site_Å": 0.55, "largest_move_of_a_host_atom_Å": 0.2, "the_cell's_moment_μB": 0, "highest_filled_orbital": {"eV": 0.99, "percent_on_the_guest": 23}, "lowest_empty_orbital": {"eV": 6.57, "percent_on_the_guest": 2}}, "-2": {"nearest_atoms_Å": {"O": [2.11, 2.11, 2.17, 2.19], "Y": [2.85, 2.85], "Al": [2.94, 2.95]}, "guest_off_its_site_Å": 0.92, "largest_move_of_a_host_atom_Å": 0.2, "the_cell's_moment_μB": 0, "highest_filled_orbital": {"eV": 3.41, "percent_on_the_guest": 49}, "lowest_empty_orbital": {"eV": 6.62, "percent_on_the_guest": 0}}}}, "DD-RSH-CAM": {"moments_and_shares": "Hirshfeld's and Voronoi's, in our DFT code", "nearest_atoms_of_the_replaced_atom_Å": {"O": [2.3, 2.3, 2.3, 2.3, 2.46, 2.46, 2.46, 2.46]}, "by_charge": {"+2": {"nearest_atoms_Å": {"O": [1.84, 1.85, 1.89, 1.9, 1.93, 1.96], "Al": [2.92, 2.92]}, "guest_off_its_site_Å": 0.67, "largest_move_of_a_host_atom_Å": 0.61, "the_cell's_moment_μB": 0, "highest_filled_orbital": {"eV": 0.16, "percent_on_the_guest": 0}, "lowest_empty_orbital": {"eV": 6.28, "percent_on_the_guest": 30}}, "0": {"nearest_atoms_Å": {"O": [1.85, 1.87, 1.89, 2.47, 2.55, 2.73], "Al": [2.9, 2.99]}, "guest_off_its_site_Å": 0.64, "largest_move_of_a_host_atom_Å": 0.32, "the_cell's_moment_μB": 0, "highest_filled_orbital": {"eV": 1.34, "percent_on_the_guest": 30}, "lowest_empty_orbital": {"eV": 8.39, "percent_on_the_guest": 1}}, "-2": {"nearest_atoms_Å": {"O": [2.1, 2.1, 2.18, 2.21], "Y": [2.84, 2.84], "Al": [2.94, 2.94]}, "guest_off_its_site_Å": 0.93, "largest_move_of_a_host_atom_Å": 0.21, "the_cell's_moment_μB": 0, "highest_filled_orbital": {"eV": 3.89, "percent_on_the_guest": 52}, "lowest_empty_orbital": {"eV": 8.43, "percent_on_the_guest": 1}}}}}, "structure": {"host": {"relaxed_in": "r²SCAN", "relaxed_by": "our DFT code", "cell": {"a": 12.01}, "sites": [["Y", "24c", 0.125, 0, 0.25], ["Al", "16a", 0, 0, 0], ["Al", "24d", 0.375, 0, 0.25], ["O", "96h", 0.0307, 0.0504, 0.649]], "starting_structure": "a measured one from the Crystallography Open Database"}, "defect_in_r²SCAN": {"supercell_vectors_Å": [[6.005, 6.005, -6.005], [6.005, 6.005, 6.005], [6.005, -6.005, -6.005]], "the_16_nearest_atoms_from_the_guest_by_charge_Å": {"+2": [["O", 0.32, 0.07, 1.86], ["O", -0.3, 1.86, 0.09], ["O", 1.55, 0.71, -0.88], ["O", -1.54, -0.9, 0.74], ["O", -1.41, 0.14, -1.42], ["O", 1.44, -1.46, 0.15], ["Al", -2.86, -0.44, -0.44], ["Al", 2.88, -0.47, -0.42], ["Al", 1.53, 2.64, -0.41], ["Al", -1.52, -0.42, 2.65], ["O", 0.33, -0.82, -3.05], ["O", -0.33, -3.06, -0.8], ["Al", -1.57, 2.59, 1.14], ["Al", 1.59, 1.13, 2.6], ["O", -2.13, 1.34, 2.24], ["O", 2.14, 2.23, 1.35]], "+1": [["O", -0.3, 1.87, 0.08], ["O", 0.32, 0.07, 1.88], ["O", -1.69, -0.86, 0.78], ["O", 1.7, 0.77, -0.86], ["O", -1.71, 0.25, -1.57], ["O", 1.74, -1.58, 0.26], ["Al", -2.93, -0.38, -0.43], ["Al", 2.94, -0.44, -0.37], ["O", 0.31, -0.77, -2.96], ["O", -0.3, -2.97, -0.76], ["Al", -1.53, -0.39, 2.66], ["Al", 1.55, 2.65, -0.39], ["Al", -1.56, 2.62, 1.16], ["Al", 1.58, 1.15, 2.62], ["O", -2.12, 1.38, 2.27], ["O", 2.13, 2.26, 1.39]], "0": [["O", 0.23, 0.13, 2.0], ["O", -0.35, 2.01, 0.12], ["O", 1.73, 0.88, -0.81], ["O", -1.9, -0.87, 0.92], ["O", 1.77, -1.53, 0.35], ["O", -1.94, 0.36, -1.55], ["O", 0.22, -0.68, -2.84], ["Al", 2.91, -0.35, -0.29], ["O", -0.36, -2.85, -0.68], ["Al", -3.02, -0.3, -0.33], ["Al", 1.46, 2.72, -0.3], ["Al", -1.61, -0.32, 2.7], ["Al", 1.48, 1.22, 2.7], ["Al", -1.6, 2.69, 1.22], ["O", 2.06, 2.35, 1.48], ["O", -2.19, 1.47, 2.35]], "-2": [["O", 2.01, -0.64, -0.06], ["O", -2.02, 0.05, 0.63], ["O", 0.22, 1.1, 1.86], ["O", -0.23, -1.89, -1.11], ["Y", 1.42, -0.87, 2.31], ["Y", -1.42, -2.31, 0.86], ["Al", -1.56, 0.67, 2.41], ["Al", 1.55, -2.41, -0.68], ["O", 2.01, 1.97, -1.34], ["O", -2.01, 1.32, -1.98], ["Al", 2.97, 0.69, -0.7], ["Al", -2.98, 0.69, -0.7], ["O", -0.95, -1.11, 2.8], ["O", 0.94, -2.81, 1.11], ["O", -0.29, 3.23, -0.28], ["O", 0.28, 0.26, -3.24]]}}}, "notes": {"on all the methods": ["Charges from +2 to −2 were calculated, in a supercell of 80 atoms whose images lie 10.4 Å apart. There, at one mean-value k-point, away from Γ, VASP relaxed 65 defect structures with PBEsol, and then, with r²SCAN, the best at each charge that the defect held. A relaxation stops, often at its first step in the second functional, once it is predicted to gain under 4 meV more in the first or 8 meV in the second (16 after its first step), and that gain is counted. One that runs out of steps may have up to 50 meV left. The size correction (after Kumagai and Oba) uses a static permittivity of 11.2. Of the structures in PBEsol, 36 began from random distortions, at charges of +2, +1, 0, −1 and −2. Where PBEsol left other forms near the best there, the lowest few were relaxed in r²SCAN too. Last, seven in PBEsol began from the best structure of a nearby charge. That stage found no clearly lower state that is counted.", "Only the nearest neighbours are listed, so longer bonds may be left out.", "Every value leaves out spin–orbit coupling, which in r²SCAN hardly changes the host's gap.", "The host was relaxed with its symmetry kept. On a coarser k-mesh that both codes took, VASP's gap with the supercell's PAW files differs from our DFT code's in HSE06 by +0.012 eV (+0.2%).", "DD-RSH-CAM's share of exact exchange comes from the electronic permittivity in r²SCAN, and wasn't made self-consistent. Fitted to the screening in the random-phase approximation on r²SCAN's bands, its inverse range is 1.45 Å⁻¹.", "The search can still miss a lower structure. In 91 settled defects of a random sample, twelve further random starting structures at each charge that they held lowered the least energy at some Fermi level by over 0.1 eV in 11, in r²SCAN's first supercell. The median of those falls was 0.4 eV (17% of the gap), and the largest 1.9 eV. Counting unstable charges too, 27 of 424 states fell by over 0.1 eV. This record's values include no such further random structures.", "To scale any error here, 0.1 eV is 1.6% of this crystal's gap in HSE06. The tests and other runs of ours that the methods' notes cite mostly used earlier builds of the programs."], "on r²SCAN": ["Aligned by the mean electrostatic potential, HSE06's valence-band top lies 0.83 eV below r²SCAN's, and its conduction-band bottom 0.31 eV above r²SCAN's, whose gap is 5.12 eV with the supercell's settings. Unless it is said below, a deep level stays put while those edges move, so its depth changes by that edge's shift.", "With r²SCAN, VASP also relaxed the states that are stable or nearly so in a larger supercell, of 160 atoms whose images lie 12.0 Å apart, and corrected them likewise. That changed their energies by −0.05 eV at +2, −0.02 eV at +1, −0.01 eV at 0, −0.02 eV at −1 and −0.09 eV at −2. The results include those changes, while the structures and the relaxation that follows a capture are the first cell's. Any other charge takes the change of the nearest one that was repeated. Counting from the valence-band top, the first cell alone gave (+2/+1) at 1.46 eV; (+1/0) at 1.65 eV; (0/−2) at 4.96 eV.", "The level (0/−2) takes more than one electron at once (negative U), and there the charge −1 lies 0.14 eV higher.", "At a charge of +2, it has 6 O at 1.88 to 2.06 Å, where Y had 8 O at 2.31 to 2.44 Å (of which 2 O are now 3.18 Å away), and lies 0.6 Å off the site. At a charge of +1, with one unpaired electron and 84% of the atoms' spin on one As and four O, it has 6 O at 1.89 to 2.37 Å, where Y had 8 O at 2.31 to 2.44 Å (of which 2 O are now 3.08 Å away), and lies 0.6 Å off the site. At a charge of 0, it has 6 O at 2.01 to 2.51 Å, where Y had 8 O at 2.31 to 2.44 Å (of which 2 O are now 2.93 to 2.96 Å away), and lies 0.4 Å off the site. At a charge of −2, it has 4 O at 2.11 to 2.20 Å, where Y had 8 O at 2.31 to 2.44 Å (of which 4 O are now 3.11 to 3.26 Å away), and lies 0.9 Å off the site.", "At a charge of +1 the defect can capture an electron from the conduction-band bottom, which frees 4.59 eV. The atoms then move, by 2.1 amu^½ Å in mass-weighted distance, and give 1.22 eV to phonons, so the emission peaks at 3.38 eV. Of that relaxation, 0.41 eV is the correction for the cell's size, mostly for the ions' polarisation beyond it. The motion and its forces are only those within the cell. By the forces that set off that motion, the phonons' mean energy is 72 meV, and so the Huang–Rhys factor is 17. That makes the band 0.70 eV wide at half its height in the cold, and 0.74 eV at 300 K. The two states' parabolas cross 2.3 eV up, which is the classical barrier to capture without light. Any error in HSE06's gap passes into these energies. Stiff modes rule the phonons' mean energy, so the Huang–Rhys factor is a lower bound. The electron is taken from its band's edge, though by this method it first traps itself in this crystal, by perhaps 0.25 eV, which would lower the zero-phonon line by as much. In our tests of an earlier version of this method in GaN, emission peaks were 0.15 to 0.9 eV too low, or 4 to 26% of its gap.", "O₂ is taken as no richer than at 1000 K and 1 bar, and all else is at 0 K. With the Fermi level less than 0.58 eV above the valence-band top, or less than 0.33 eV below the conduction-band bottom, its energy is below zero, so it would form until it had pushed the Fermi level back.", "The charge +1 is stable by only 0.08 eV, which is within this method's error, so it may not be stable at all. HSE06 often makes so wide a gap too narrow, by a few tenths of an eV or, in the widest, by over 2 eV, so levels may lie further from one edge or both than is given, and one just inside the true gap may be missed. The edges' error also passes into the formation energies of charged states, and of those with a shallow or localised carrier.", "The chemical potentials rest on energies at 0 K in r²SCAN, by our DFT code, of the elements, the host and any competing phases, each relaxed within its symmetry and searched for lower magnetic states in small cells. Those phases were picked from lists of known and predicted crystals by earlier calculations and learned potentials' estimates, so one may have been missed. Unmeasured cells that seem to be only the host with a little of the guest weren't counted."], "on HSE06": ["Our DFT code then relaxed the perfect cell and six of the defect's structures in HSE06, on the same lattice. The perfect cell's atoms moved by up to 0.01 Å, which gained 0.02 eV, and the defect's structures were given the same moves beforehand. The valence-band top and the gap of 6.28 eV are HSE06's by our DFT code for the crystal's own cell, whose atoms were relaxed likewise, but on a k-mesh and with its symmetry kept. That widened the gap by 0.03 eV.", "At each structure's end our DFT code searched for a lower electronic state, with the net spin free. The atoms were held in that search, so it can miss a state that is lower only once they have moved. For the states that count it found none more than 0.03 eV lower.", "At a charge of +1 the defect was also relaxed from the structure and spin that it has in DD-RSH-CAM, which gave no clearly lower state that it holds tightly.", "With r²SCAN, VASP also relaxed the states that are stable or nearly so in a larger supercell, of 160 atoms whose images lie 12.0 Å apart, and corrected them likewise. That changed their energies by −0.05 eV at +2, −0.02 eV at +1, −0.01 eV at 0, −0.02 eV at −1 and −0.09 eV at −2. HSE06 wasn't run in that cell, and its energies at those charges are given the same changes. Any other charge takes the change of the nearest one that was repeated.", "As the Fermi level rises through the gap, the defect's charge goes from +2 to 0, then −2. (+2/0) lies 1.60 eV above the valence-band top and 4.68 eV below the conduction-band bottom. It takes more than one electron at once, but there the charge +1 lies 0.06 eV higher, so near that a negative U isn't shown. (0/−2) lies 4.91 eV above the valence-band top and 1.38 eV below the conduction-band bottom. It takes more than one electron at once (negative U), and there the charge −1 lies 0.24 eV higher.", "Counting from the valence-band top, the study from r²SCAN's energies, in HSE06's gap of 6.25 eV on r²SCAN's structure, has (+2/+1) at 1.49 eV; (+1/0) at 1.66 eV; (0/−2) at 4.92 eV.", "At a charge of +2, it has 6 O at 1.87 to 2.01 Å, where Y had 8 O at 2.30 to 2.44 Å (of which 2 O are now 3.22 Å away), and lies 0.6 Å off the site. At a charge of 0, it has 5 O at 1.91 to 2.42 Å, where Y had 8 O at 2.30 to 2.44 Å (of which 3 O are now 2.63 to 3.08 Å away), and lies 0.5 Å off the site. At a charge of −2, it has 4 O at 2.11 to 2.19 Å, where Y had 8 O at 2.30 to 2.44 Å (of which 4 O are now 3.12 to 3.27 Å away), and lies 0.9 Å off the site.", "The defect's own relaxation in HSE06 gained 0.05 eV at +2, 0.05 eV at +1, 0.08 eV at 0, 0.01 eV at −1 and 0.01 eV at −2.", "The following capture's numbers are only for information, and aren't settled, since one of its two states isn't counted as stable. At a charge of +2 the defect can capture an electron from the conduction-band bottom, which frees 4.62 eV. The atoms then move, by 3.1 amu^½ Å in mass-weighted distance, and give 2.18 eV to phonons, so the emission peaks at 2.44 eV. Of that relaxation, 0.40 eV is the correction for the cell's size, mostly for the ions' polarisation beyond it. The motion and its forces are only those within the cell. By the forces that set off that motion, the phonons' mean energy is 66 meV, and so the Huang–Rhys factor is 33. That makes the band 0.89 eV wide at half its height in the cold, and 0.97 eV at 300 K. The two states' parabolas cross 0.68 eV up, which is the classical barrier to capture without light. Any error in HSE06's gap passes into these energies. This capture is at the level (+2/+1), 1.66 eV above the valence-band top and 4.62 eV below the conduction-band bottom. That isn't among the levels above, since the state at a charge of +1 misses being stable by 0.06 eV where it comes nearest. In that state, with one unpaired electron and 72% of the atoms' spin on one As and three O, it has 6 O at 1.86 to 2.41 Å, where Y had 8 O at 2.30 to 2.44 Å (of which 2 O are now 3.14 Å away), and lies 0.6 Å off the site.", "HSE06 often makes so wide a gap too narrow, by a few tenths of an eV or, in the widest, by over 2 eV, so levels may lie further from one edge or both than is given, and one just inside the true gap may be missed."], "on DD-RSH-CAM": ["Our DFT code then relaxed the perfect cell and six of the defect's structures in DD-RSH-CAM, on the same lattice. The perfect cell's atoms moved by up to 0.02 Å, which gained 0.08 eV, and the defect's structures were given the same moves beforehand. The valence-band top and the gap of 8.08 eV are DD-RSH-CAM's by our DFT code for the crystal's own cell, whose atoms were relaxed likewise, but on a k-mesh and with its symmetry kept. That widened the gap by 0.01 eV. DD-RSH-CAM's share of exact exchange falls from 100% at short range to 29% at long range, which is the inverse of the crystal's electronic permittivity, and is half way between at 0.3 Å.", "At each structure's end our DFT code searched for a lower electronic state, with the net spin free. The atoms were held in that search, so it can miss a state that is lower only once they have moved. For the states that count it found none more than 0.03 eV lower.", "At a charge of +1 the defect was also relaxed from the structure and spin that it has in HSE06, which gave no clearly lower state that it holds tightly.", "With r²SCAN, VASP also relaxed the states that are stable or nearly so in a larger supercell, of 160 atoms whose images lie 12.0 Å apart, and corrected them likewise. That changed their energies by −0.05 eV at +2, −0.02 eV at +1, −0.01 eV at 0, −0.02 eV at −1 and −0.09 eV at −2. DD-RSH-CAM wasn't run in that cell, and its energies at those charges are given the same changes. Any other charge takes the change of the nearest one that was repeated.", "As the Fermi level rises through the gap, the defect's charge goes from +2 to 0, then −2. (+2/0) lies 2.82 eV above the valence-band top and 5.26 eV below the conduction-band bottom. It takes more than one electron at once, but there the charge +1 lies 0.04 eV higher, so near that a negative U isn't shown. (0/−2) lies 6.14 eV above the valence-band top and 1.94 eV below the conduction-band bottom. It takes more than one electron at once (negative U), and there the charge −1 lies 0.32 eV higher.", "Counting from the valence-band top, the study from r²SCAN's energies, in HSE06's gap of 6.3 eV, has (+2/+1) at 1.49 eV; (+1/0) at 1.66 eV; (0/−2) at 4.92 eV. That puts (+2/+1) 4.76 eV, (+1/0) 4.59 eV and (0/−2) 1.33 eV below HSE06's conduction-band bottom.", "At a charge of +2, it has 6 O at 1.84 to 1.96 Å, where Y had 8 O at 2.30 to 2.46 Å (of which 2 O are now 3.30 Å away), and lies 0.7 Å off the site. At a charge of 0, it has 4 O at 1.85 to 2.47 Å, where Y had 8 O at 2.30 to 2.46 Å (of which 4 O are now 2.55 to 3.20 Å away), and lies 0.6 Å off the site. At a charge of −2, it has 4 O at 2.10 to 2.21 Å, where Y had 8 O at 2.30 to 2.46 Å (of which 4 O are now 3.13 to 3.31 Å away), and lies 0.9 Å off the site.", "The defect's own relaxation in DD-RSH-CAM gained 0.20 eV at +2, 0.30 eV at +1, 0.35 eV at 0, 0.04 eV at −1 and 0.03 eV at −2.", "The following capture's numbers are only for information, and aren't settled, since one of its two states isn't counted as stable. At a charge of +2 the defect can capture an electron from the conduction-band bottom, which frees 5.22 eV. The atoms then move, by 4.7 amu^½ Å in mass-weighted distance, and give 2.76 eV to phonons, so the emission peaks at 2.46 eV. Of that relaxation, 0.40 eV is the correction for the cell's size, mostly for the ions' polarisation beyond it. The motion and its forces are only those within the cell. By the forces that set off that motion, the phonons' mean energy is 62 meV, and so the Huang–Rhys factor is 45. That makes the band 0.97 eV wide at half its height in the cold, and 1.07 eV at 300 K. The two states' parabolas cross 0.55 eV up, which is the classical barrier to capture without light. Any error in DD-RSH-CAM's gap passes into these energies. This capture is at the level (+2/+1), 2.86 eV above the valence-band top and 5.22 eV below the conduction-band bottom. That isn't among the levels above, since the state at a charge of +1 misses being stable by 0.04 eV where it comes nearest. In that state, with one unpaired electron and 77% of the atoms' spin on one As and two O, it has 4 O at 1.78 to 1.94 Å, where Y had 8 O at 2.30 to 2.46 Å (of which 4 O are now 2.55 to 3.26 Å away), and lies 0.7 Å off the site.", "In our tests on oxides of Zn, Cd or main-group metals, DD-RSH-CAM's gap was usually wider than the measured one, in nine of them by 0.7 eV on average. So this gap may be too wide, and levels may lie nearer one edge or both than is given."]}, "run_times": ["HSE06 single point, with a search for lower states, in our DFT code, 2 runs (80 atoms): 205 to 629 s each on 8 vCPUs (AMD EPYC, Intel Xeon).", "HSE06 relaxation, with a search for lower states, in our DFT code, 7 runs (80 atoms): 130 to 1,471 s each on 8 vCPUs (AMD EPYC, Intel Xeon).", "HSE06 band edges of the host in our DFT code (80 atoms): 66 s on 16 vCPUs (AMD EPYC).", "HSE06 relaxation of the host's own cell in our DFT code (80 atoms): 94 s on 8 vCPUs (AMD EPYC).", "HSE06 band edges of the host in our DFT code (80 atoms): 434 s on 8 vCPUs (Intel Xeon).", "DD-RSH-CAM single point, with a search for lower states, in our DFT code, 2 runs (80 atoms): 325 to 527 s each on 8 vCPUs (AMD EPYC, Intel Xeon).", "DD-RSH-CAM relaxation, with a search for lower states, in our DFT code, 7 runs (80 atoms): 237 to 3,996 s each on 8 vCPUs (AMD EPYC, Intel Xeon).", "DD-RSH-CAM band edges of the host in our DFT code (80 atoms): 80 s on 16 vCPUs (AMD EPYC).", "DD-RSH-CAM relaxation of the host's own cell in our DFT code (80 atoms): 570 s on 8 vCPUs (Intel Xeon).", "DD-RSH-CAM band edges of the host in our DFT code (80 atoms): 540 s on 8 vCPUs (Intel Xeon).", "HSE06 single point of a reference in our DFT code, 2 runs (2 atoms): 32 to 57 s each on 8 vCPUs (AMD EPYC).", "r²SCAN single point, with a search for lower states, in our DFT code, 5 runs (80 atoms): 36 to 345 s each on 8 vCPUs (AMD EPYC, Intel Xeon).", "r²SCAN single point of a reference in our DFT code, 2 runs (2 atoms): 6 to 11 s each on 8 vCPUs (AMD EPYC, Intel Xeon).", "G₀W₀ of the host in our DFT code (80 atoms): 156 s on 16 vCPUs (Intel Xeon).", "G₀W₀ of a doped supercell in our DFT code, 2 runs (80 atoms): 83 to 146 s each on 16 vCPUs (AMD EPYC, Intel Xeon)."]}